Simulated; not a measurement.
{"defect": "W in place of Si", "place": "1.4 Å into the amorphous SiO₂ from interface 2, Si(001) under SiO₂", "stack": "SiO₂ on Si(001) (model 3)", "series": ["an impurity on one Si site of amorphous SiO₂ (at atom Si120) in a stack of SiO₂ on Si(001) (model 3), by its element"], "model": "The clean cell has 208 atoms and is 10.9 × 10.9 Å in the plane. It repeats 18 Å of Si and 12 Å of amorphous SiO₂, with no vacuum. In the plane the Si has r²SCAN's lattice constant (a = 5.444 Å). The film is one small, fully bonded network of about 2.2 g/cm³, which stands in for the glass. The channel's atoms with one, two and three bonds to O number 2, 5 and 2 at interface 1, and 2, 5 and 0 at interface 2. The cell is one of 48 networks that were annealed by switching bonds under a model of springs, with six H atoms on chosen sorts of site. The learned potential PET-MAD relaxed the lowest, and r²SCAN chose among eight for a low energy, a clean gap, a small field in the channel and a usual density. The cell was aged until 47 anneals and pushes with PET-MAD proposed nothing that r²SCAN put 0.01 eV lower. r²SCAN then relaxed its atoms and its period. A real interface has many local structures, and this is only one. The disorder of so small a cell leaves a built-in field of about 0.5 V/nm in the film, in HSE06, which shifts its levels with depth.", "method": "Plane-wave PAW DFT in our DFT code, with waves that fade out about a cutoff of 510 eV and end at 561, the one k-point (¼, ¼, ¼) and 0.01 eV of Gaussian smearing. The meta-GGA r²SCAN and the screened hybrid HSE06 each relaxed all the atoms, at a fixed lattice. The learned potential PET-MAD, which knows no charge, relaxed 88 starts near this site and proposed 25 forms. Rough neutral single points, and then the relaxed states' orbitals, suggested which charges could be stable with the Fermi level between about -1.6 and 2.7 eV on HSE06's scale below. No charge past ±4 was tried, nor past ±2 in a cell that differs from the clean one only by an O atom or an added H. r²SCAN relaxed the likeliest forms, and some that were built by rule, with the charge +3, +2, +1, 0, −1, −2, −3 or −4. In each charge that it held, it also relaxed any new form among the lowest two that another learned potential found from those forms and 32 or more distortions. That search had two rounds, whose starts and forms are counted together, repeats included. The second had more and other distortions, and handed up to twice as many forms to r²SCAN. HSE06 relaxed the lowest of them and further starts, with the charge +2, +1, 0, −1, −2 or −3. Each charge's lowest state was then solved again, in every functional, with a free spin and a search for lower electronic states. A charge counts only if it stays at the defect. Its periodic images are removed by this study's own solution of Komsa and Pasquarello's model, with a Gaussian charge and a fitted dipole between layers of calculated permittivity, lined up at the far atoms. As a check, HSE06 relaxed each state again in a cell of twice the area, without that search. A layer's band edges are calculated apart, in the same functional on a k-mesh, and lined up by the potential at its inner atoms. They are the bulk material's, and lack a thin layer's confinement, though a monolayer's are those of the lone sheet. A crystal's have r²SCAN's shift from spin–orbit coupling, which nothing else has, and a glass's lie in the tails of its bands. No energy has vibrations or temperature.", "known_errors": "Against 10 measured levels of dangling bonds at Si and SiC under SiO₂, HSE06 was 0.58 eV off on average (28% of the gap). That failed our check, as it did no better between like cases than predicting no change. On Si its +1/0 levels were on average 0.31 eV too low (28%), and its 0/−1 levels 0.13 eV too high (12%). On SiC those of a C adatom over a second-layer C, which may not be the measured centre, were 2.01 eV too high (62%). Against 46 measured levels of main-group defects in bulk crystals, placed in the middle of such stacks' channels, HSE06 gave a value for 43, and was 0.13 eV off on average (7% of the gap). That missed our marks, but beat predicting no change between like cases. Against 24 measured levels of transition metals placed likewise, HSE06 was 0.18 eV off on average (13% of the gap). That passed our check. Against 9 measured levels in insulators, which are less surely assigned, HSE06 gave a value for 7, and was 0.54 eV off on average (8% of the insulator's calculated gap), mostly too low. That missed our marks, but beat predicting no change between like cases. Against 36 measured valence offsets at insulators, HSE06 was 0.73 eV off on average (36% of their size), mostly too low. That missed our marks, but beat predicting no change between like cases. HSE06's isotropic hyperfine couplings were a median of 22% from 9 measured ones. That missed our marks, but beat predicting no change between like cases. This stack's HSE06 barrier for holes from Si into amorphous SiO₂, as a mean over its interfaces, is 0.69 eV (15%) under the median of 4 laboratories' measurements. This stack's HSE06 barrier for electrons from the valence edge of Si into amorphous SiO₂, as a mean over its interfaces, is 0.55 eV (13%) under the median of 2 laboratories' measurements. A 4×4 k-mesh moved r²SCAN's formation energies of seven defects by up to 0.03 eV (about 1%) in a stack on Si that is 12 Å wide, and a Si vacancy's by 0.18 eV (about 5%) in one of 11 Å. The search for forms had one round unless the method says two, and it can miss a lower one, above all in a glass. After one round, a harder search put some charge over 0.1 eV lower in r²SCAN in 18 of 70 random defects, by 0.55 eV on average (19% of those formation energies) and up to 1.3. After two, a third round did so in 8 of 50 others, by 0.47 eV on average (23% of those formation energies) and up to 1.0. A state with fewer than two unpaired electrons had our DFT code's light search for lower electronic states, and its standard one lowered none of 180 such states. In 139 defects, VASP's r²SCAN levels on the same structures differed by 0.02 eV on average (0.8% of the first layer's HSE06 gap).", "notes": ["In HSE06 the search found a lower electronic state for charge +2, whose energy is given without a relaxation of its own.", "In HSE06 these atoms have left their sites in the clean stack, by up to 2.1 Å: in charge −1, O155. The energies and levels of such a charge include that rearrangement.", "A cell of twice the area moves HSE06's energy of charge +2 by +0.27 eV, so the values aren't converged to better than that.", "The defect may have further levels in its own layer's wider gap, since a charge whose orbital lies in the bands of Si can't be kept on it here.", "At a level outside the gap of Si, one of the two charges would in time give its carrier to those bands. It stays at the defect here, since this thin cell's gap is wider or its own atoms hold it."], "conventions": "Edges, levels and orbitals count from each functional's own valence edge of Si, where that layer comes nearest to the defect. A formation energy has the Fermi level there, and exchanges atoms with bcc W and Si. A solid element has its r²SCAN structure, a dense k-mesh, and no spin unless it's Cr, Mn, Fe, Co or Ni. A hybrid's energy for a metal is a doubtful zero, as the program often warned there of an unstable state, and its search lowered Co and Ni by 0.1 to 0.3 eV an atom. Atoms keep their numbers in the clean stack. The near atoms' places count from the defect's centre, with z across the layers. Each is at its periodic image nearest that, so a bond may cross the cell's edge. An IAO charge is an atom's charge in our DFT code's intrinsic atomic orbitals. A distortion includes any shift of whole layers against each other, which so small a cell can exaggerate.", "the_site_in_the_clean_stack_in_HSE06": {"atoms": [{"atom": "Si120", "bonds_angstrom": ["O 1.610", "O 1.619", "O 1.620", "O 1.626"], "bond_angles_degrees": [105.9, 108.1, 110.3, 110.3, 111.0, 111.3], "iao_charge": 1.83}]}, "band_edges_eV": {"HSE06": {"Si": {"valence": 0.0, "conduction": 1.13}, "amorphous SiO₂": {"valence": -4.06, "conduction": 3.41}}, "HISS": {"Si": {"valence": 0.0, "conduction": 1.41}, "amorphous SiO₂": {"valence": -4.55, "conduction": 3.99}}, "TASK": {"Si": {"valence": 0.0, "conduction": 1.0}, "amorphous SiO₂": {"valence": -3.82, "conduction": 4.67}}, "r²SCAN": {"Si": {"valence": 0.0, "conduction": 0.76}, "amorphous SiO₂": {"valence": -3.46, "conduction": 2.9}}, "G₀W₀ from HSE06, in the bulk crystal, on HSE06's scale, with no like correction to the defect's levels": {"known_error": "G₀W₀'s edges aren't shown to be better than the hybrids'. It has no vertex terms or vibrations, its gap of Si is 1.41 eV, or 26% over the 1.12 measured at room temperature, and a start from r²SCAN made seven crystals' gaps 6 to 15% narrower.", "Si": {"valence": -0.55, "conduction": 0.86}}}, "lowest held charges as the Fermi level rises through the gap of Si": {"HSE06": ["+1", "0"], "HISS": ["+1", "0"], "TASK": ["+1", "0"], "r²SCAN": ["0"]}, "U = E(q+1) + E(q−1) − 2E(q), in eV, by q": {"+1": {"HSE06": 1.0, "HISS": 1.19, "TASK": 0.82}, "0": {"HSE06": 1.61, "HISS": 1.9, "TASK": 1.23, "r²SCAN": 1.52}}, "charge_states": [{"charge": "+2", "formation_energy_eV": {"HSE06": 5.52, "HISS": 5.63}, "in_HSE06": {"net_spin_moment_mu_B": 0, "atoms": [{"atom": "W209", "bonds_angstrom": {"O155": 1.759, "O161": 1.772, "O170": 1.789, "O202": 1.799}, "bond_angles_degrees": [103.2, 107.7, 109.5, 111.0, 112.1, 113.1], "iao_charge": 1.99}], "new_bonds_angstrom": {"O155–W209": 1.76, "O161–W209": 1.77, "O170–W209": 1.79, "O202–W209": 1.8}, "largest_move_of_a_host_atom_angstrom": {"within 5 Å": 0.29, "beyond": 0.17}, "hirshfeld_spins": {"W209": 0.32}, "localised_orbitals": [{"eV": -0.41, "spin": "up", "filling": 0.0, "share_on_the_near_atoms": 0.54, "largest_shares": {"W209": 0.3, "O161": 0.07, "O155": 0.05, "O170": 0.05}}, {"eV": 0.56, "spin": "up", "filling": 0.0, "share_on_the_near_atoms": 0.93, "largest_shares": {"W209": 0.52, "O155": 0.12, "O202": 0.1}}, {"eV": 0.74, "spin": "down", "filling": 0.0, "share_on_the_near_atoms": 0.92, "largest_shares": {"W209": 0.52, "O155": 0.11, "O202": 0.09}}], "included_correction_for_periodic_images_eV": 0.24, "near_atoms_angstrom": {"W209": [-0.02, 0.05, -0.15], "O155": [1.1, 0.84, 0.96], "O161": [-1.13, -0.93, 0.82], "O170": [0.82, -1.0, -1.33], "O202": [-0.88, 1.43, -0.92], "Si4": [-1.82, -1.68, 2.26], "Si5": [1.66, 1.66, 2.4], "Si133": [-1.76, 2.84, -0.6], "Si140": [0.71, -1.62, -2.93], "O143": [-0.78, -2.23, -2.95], "O163": [1.0, -0.29, -3.77], "O185": [3.69, -1.28, 0.61], "H110": [1.49, -3.75, 0.79], "O178": [-3.17, 2.51, -1.25], "Si15": [-0.06, -2.72, 3.45], "O181": [-1.02, 4.13, -1.2], "Si14": [2.65, -0.08, 3.59]}}, "change of HSE06's formation energy in a cell of twice the area, eV": 0.27}, {"charge": "+1", "formation_energy_eV": {"HSE06": 4.76, "HISS": 4.81, "r²SCAN": 4.88}, "in_HSE06": {"net_spin_moment_mu_B": 1, "atoms": [{"atom": "W209", "bonds_angstrom": {"O155": 1.809, "O161": 1.817, "O170": 1.832, "O202": 1.836}, "bond_angles_degrees": [96.4, 102.5, 104.8, 107.5, 122.8, 124.5], "iao_charge": 1.86}], "new_bonds_angstrom": {"O155–W209": 1.81, "O161–W209": 1.82, "O170–W209": 1.83, "O202–W209": 1.84}, "largest_move_of_a_host_atom_angstrom": {"within 5 Å": 0.35, "beyond": 0.2}, "hirshfeld_spins": {"W209": 0.74}, "hyperfine_couplings_MHz": [{"atom": "W209", "isotope": "W-183", "isotropic": 111.9, "principal_values": [78.0, 94.7, 163.1]}, {"atom": "O202", "isotope": "O-17", "isotropic": -20.2, "principal_values": [-37.9, -12.6, -10.2]}, {"atom": "O155", "isotope": "O-17", "isotropic": -0.3, "principal_values": [-23.6, 9.7, 13.0]}, {"atom": "O161", "isotope": "O-17", "isotropic": -0.2, "principal_values": [-21.4, 9.0, 12.0]}], "localised_orbitals": [{"eV": -1.78, "spin": "up", "filling": 1.0, "share_on_the_near_atoms": 0.36, "largest_shares": {"W209": 0.21, "O155": 0.04, "O202": 0.04, "O161": 0.04}}, {"eV": 0.96, "spin": "up", "filling": 0.0, "share_on_the_near_atoms": 0.92, "largest_shares": {"W209": 0.53, "O155": 0.11, "O202": 0.1}}, {"eV": 1.14, "spin": "down", "filling": 0.0, "share_on_the_near_atoms": 0.58, "largest_shares": {"W209": 0.32, "O155": 0.07, "O161": 0.06}}, {"eV": 1.25, "spin": "down", "filling": 0.0, "share_on_the_near_atoms": 0.72, "largest_shares": {"W209": 0.42, "O202": 0.07, "O155": 0.07}}], "included_correction_for_periodic_images_eV": 0.12, "near_atoms_angstrom": {"W209": [0.0, 0.01, -0.14], "O155": [1.21, 1.0, 0.77], "O161": [-1.27, -0.99, 0.68], "O202": [-0.97, 1.43, -0.79], "O170": [0.93, -1.17, -1.18], "Si4": [-1.81, -1.65, 2.16], "Si5": [1.66, 1.68, 2.26], "Si140": [0.76, -1.65, -2.78], "Si133": [-1.79, 2.83, -0.52], "O143": [-0.74, -2.24, -2.88], "O163": [1.01, -0.3, -3.62], "O185": [3.7, -1.31, 0.59], "H110": [1.51, -3.76, 0.78], "O178": [-3.21, 2.55, -1.2], "Si15": [-0.08, -2.69, 3.4], "O181": [-1.04, 4.11, -1.14], "Si14": [2.63, -0.03, 3.53]}}, "change of HSE06's formation energy in a cell of twice the area, eV": 0.01, "higher_forms_without_the_electronic_search": {"r²SCAN": [{"eV_higher": 0.11, "net_spin_moment_mu_B": 1, "new_bonds_angstrom": {"O155–W209": 1.8, "O161–W209": 1.82, "O170–W209": 1.83, "O202–W209": 1.86}}, {"eV_higher": 0.52, "net_spin_moment_mu_B": 1, "new_bonds_angstrom": {"Si4–O170": 1.66, "Si5–W209": 2.61, "Si10–O161": 1.65, "Si140–O155": 1.67, "O155–W209": 1.86, "O170–W209": 1.86, "O202–W209": 1.85}, "broken_bonds_angstrom": {"Si4–Si10": 3.09, "Si5–O155": 3.87, "Si140–O170": 3.63}}, {"eV_higher": 0.79, "net_spin_moment_mu_B": 1, "new_bonds_angstrom": {"Si4–W209": 2.59, "Si10–O161": 1.68, "O155–W209": 1.82, "O170–W209": 1.81, "O202–W209": 1.85}, "broken_bonds_angstrom": {"Si4–Si10": 3.1}}, {"eV_higher": 0.88, "net_spin_moment_mu_B": 1, "new_bonds_angstrom": {"Si4–W209": 2.56, "Si15–O161": 1.73, "O155–W209": 1.81, "O161–W209": 2.43, "O170–W209": 1.83, "O202–W209": 1.89}, "broken_bonds_angstrom": {"Si4–Si15": 3.09}}, {"eV_higher": 0.92, "net_spin_moment_mu_B": 1, "new_bonds_angstrom": {"Si4–O170": 1.7, "Si10–O161": 1.67, "Si140–W209": 2.65, "O155–W209": 1.84, "O170–W209": 1.82, "O202–W209": 1.85}, "broken_bonds_angstrom": {"Si4–Si10": 3.06, "Si140–O170": 3.33}}, {"eV_higher": 0.96, "net_spin_moment_mu_B": 1, "new_bonds_angstrom": {"Si5–W209": 2.66, "Si14–O155": 1.66, "O161–W209": 1.82, "O170–W209": 1.86, "O202–W209": 1.82}, "broken_bonds_angstrom": {"Si5–Si14": 3.12}}]}}, {"charge": "0", "formation_energy_eV": {"HSE06": 5.01, "HISS": 5.18, "r²SCAN": 4.83}, "in_HSE06": {"net_spin_moment_mu_B": 0, "atoms": [{"atom": "W209", "bonds_angstrom": {"O155": 1.849, "O161": 1.851, "O202": 1.864, "O170": 1.865}, "bond_angles_degrees": [89.1, 91.8, 97.7, 100.5, 145.2, 146.7], "iao_charge": 1.4}], "new_bonds_angstrom": {"O155–W209": 1.85, "O161–W209": 1.85, "O170–W209": 1.86, "O202–W209": 1.86}, "largest_move_of_a_host_atom_angstrom": {"within 5 Å": 0.99, "beyond": 0.27}, "localised_orbitals": [{"eV": -0.43, "spin": "both", "filling": 1.0, "share_on_the_near_atoms": 0.64, "largest_shares": {"W209": 0.44}}], "included_correction_for_periodic_images_eV": 0.0, "near_atoms_angstrom": {"W209": [0.0, 0.0, 0.0], "O155": [1.37, 1.11, 0.55], "O161": [-1.33, -1.16, 0.55], "O202": [-1.17, 1.45, 0.06], "O170": [0.95, -1.19, -1.08], "Si5": [1.65, 1.68, 2.09], "Si4": [-1.8, -1.67, 2.06], "Si140": [0.77, -1.64, -2.65], "Si133": [-1.87, 2.85, -0.32], "O143": [-0.71, -2.29, -2.81], "O163": [1.02, -0.32, -3.55], "O185": [3.71, -1.36, 0.56], "H110": [1.51, -3.77, 0.77], "O181": [-0.89, 3.93, -1.02], "O178": [-3.13, 2.51, -1.25], "Si15": [-0.09, -2.67, 3.36], "Si14": [2.59, 0.0, 3.44]}}, "change of HSE06's formation energy in a cell of twice the area, eV": -0.01, "higher_forms_without_the_electronic_search": {"HSE06": [{"eV_higher": 0.28, "net_spin_moment_mu_B": 2, "new_bonds_angstrom": {"O155–W209": 1.89, "O161–W209": 1.86, "O170–W209": 1.87, "O202–W209": 1.93}}], "r²SCAN": [{"eV_higher": 0.39, "net_spin_moment_mu_B": 0, "new_bonds_angstrom": {"O155–W209": 1.84, "O161–W209": 1.85, "O170–W209": 1.84, "O202–W209": 1.89}}, {"eV_higher": 0.45, "net_spin_moment_mu_B": 2, "new_bonds_angstrom": {"O155–W209": 1.9, "O161–W209": 1.86, "O170–W209": 1.87, "O202–W209": 1.94}}, {"eV_higher": 0.59, "net_spin_moment_mu_B": 0, "new_bonds_angstrom": {"Si5–W209": 2.67, "O155–W209": 1.72, "O161–W209": 1.98, "O170–W209": 1.89, "O202–W209": 1.84}, "broken_bonds_angstrom": {"Si5–O155": 2.84}}, {"eV_higher": 1.3, "net_spin_moment_mu_B": 0, "new_bonds_angstrom": {"Si4–O170": 1.67, "Si10–O161": 1.65, "Si140–W209": 2.59, "O155–W209": 1.89, "O170–W209": 1.85, "O202–W209": 1.88}, "broken_bonds_angstrom": {"Si4–Si10": 3.09, "Si140–O170": 3.28}}, {"eV_higher": 1.33, "net_spin_moment_mu_B": 0, "new_bonds_angstrom": {"Si5–W209": 2.56, "Si14–O155": 1.63, "O161–W209": 1.85, "O170–W209": 1.9, "O202–W209": 1.85}, "broken_bonds_angstrom": {"Si5–Si14": 3.16}}, {"eV_higher": 1.53, "net_spin_moment_mu_B": 0, "new_bonds_angstrom": {"Si4–W209": 2.57, "Si15–O161": 1.64, "O155–W209": 1.84, "O170–W209": 1.85, "O202–W209": 1.92}, "broken_bonds_angstrom": {"Si4–Si15": 3.18}}, {"eV_higher": 2.01, "net_spin_moment_mu_B": 0, "new_bonds_angstrom": {"Si5–O202": 1.9, "Si133–W209": 2.71, "O155–W209": 1.84, "O161–W209": 1.87, "O170–W209": 1.88, "O202–W209": 1.84}, "broken_bonds_angstrom": {"Si133–O202": 3.43}}]}}, {"charge": "−1", "formation_energy_eV": {"HSE06": 6.87, "HISS": 7.44, "r²SCAN": 6.29}, "in_HSE06": {"net_spin_moment_mu_B": 1, "atoms": [{"atom": "W209", "bonds_angstrom": {"O155": 1.706, "O202": 1.945, "O170": 1.958, "O161": 2.025, "Si5": 2.609}, "iao_charge": 1.48}, {"atom": "Si5", "bonds_angstrom": {"O184": 1.679, "Si14": 2.373, "Si13": 2.392, "W209": 2.609}, "bond_angles_degrees": [102.7, 104.7, 106.2, 111.9, 115.1, 115.1], "iao_charge": 0.47, "iao_charge_in_the_clean_stack": 1.07}, {"atom": "O155", "bonds_angstrom": {"W209": 1.706}, "iao_charge": -0.56, "iao_charge_in_the_clean_stack": -0.91}], "new_bonds_angstrom": {"Si5–W209": 2.61, "O155–W209": 1.71, "O161–W209": 2.02, "O170–W209": 1.96, "O202–W209": 1.95}, "broken_bonds_angstrom": {"Si5–O155": 3.03}, "largest_move_of_a_host_atom_angstrom": {"within 5 Å": 2.07, "beyond": 0.25}, "hirshfeld_spins": {"W209": 0.74}, "hyperfine_couplings_MHz": [{"atom": "W209", "isotope": "W-183", "isotropic": 212.5, "principal_values": [156.6, 227.4, 253.5]}, {"atom": "Si13", "isotope": "Si-29", "isotropic": -45.7, "principal_values": [-52.5, -42.5, -42.2]}, {"atom": "Si5", "isotope": "Si-29", "isotropic": -44.4, "principal_values": [-52.2, -44.7, -36.5]}, {"atom": "O202", "isotope": "O-17", "isotropic": -9.3, "principal_values": [-40.8, 6.0, 6.8]}], "localised_orbitals": [{"eV": 0.65, "spin": "up", "filling": 1.0, "share_on_the_near_atoms": 0.91, "largest_shares": {"W209": 0.51, "O202": 0.12}}], "included_correction_for_periodic_images_eV": 0.09, "near_atoms_angstrom": {"W209": [0.39, 0.37, -0.08], "O161": [-0.82, -0.92, 0.91], "O170": [0.94, -1.22, -1.08], "O202": [-1.08, 1.61, 0.19], "O155": [1.29, 1.46, -1.04], "Si5": [1.45, 1.55, 1.99], "Si4": [-1.66, -1.6, 2.08], "Si140": [0.81, -1.63, -2.62], "Si133": [-1.83, 2.92, -0.28], "O143": [-0.68, -2.28, -2.87], "O163": [1.08, -0.32, -3.57], "O185": [3.72, -1.34, 0.58], "H110": [1.47, -3.71, 0.79], "O184": [2.63, 2.7, 1.63], "O178": [-3.08, 2.52, -1.23], "Si14": [2.53, 0.01, 3.43], "O181": [-0.91, 4.04, -1.04], "Si13": [-0.08, 2.78, 3.35], "Si15": [-0.09, -2.71, 3.44]}}, "change of HSE06's formation energy in a cell of twice the area, eV": -0.02}], "to_add_to_HSE06's_formation_energies_eV": {"with Si from amorphous SiO₂ that is in equilibrium with the element O": -8.58}, "charges_tried_and_not_held": {"HSE06": {"−2": "an electron lay in the stack's own empty states, wholly or in part", "−3": "an electron lay in the stack's own empty states, wholly or in part"}, "r²SCAN": {"+3": "a hole lay in the stack's own filled states, wholly or in part", "+2": "a hole lay in the stack's own filled states, wholly or in part", "−2": "an electron lay in the stack's own empty states, wholly or in part", "−3": "an electron lay in the stack's own empty states, wholly or in part", "−4": "an electron lay in the stack's own empty states, wholly or in part"}}, "agreement_of_the_functionals": {"formation_energies_of_one_sign": "4 of 4"}, "run_times": ["r²SCAN relaxation in our DFT code (208 atoms): 37 s on 16 vCPUs (AMD EPYC).", "search of the defect's forms with the learned potential PET-MAD, 2 runs (208 atoms): 447 to 505 s each on 16 vCPUs (AMD EPYC).", "r²SCAN single point with a search for lower states in our DFT code (208 atoms): 67 s on 16 vCPUs (AMD EPYC).", "r²SCAN rough single points on the proposed forms in our DFT code, 7 runs (208 atoms): 57 to 114 s each on 16 vCPUs (AMD EPYC 9755, Intel Xeon, Intel Xeon 6975P-C, Intel Xeon Platinum 8488C).", "r²SCAN relaxation in our DFT code, 51 runs (208 atoms): 11 to 31 s each on one H100.", "relaxations with a learned potential, and not DFT, 10 runs (208 atoms): 5 to 14 s each on one shared H100.", "r²SCAN single point with a search for lower states in our DFT code, 9 runs (208 atoms): 12 to 23 s each on one H100.", "HSE06 relaxation in our DFT code, 2 runs (208 to 416 atoms): 17 to 32 s each on one H200.", "HSE06 single point with a search for lower states in our DFT code (208 atoms): 27 s on one H200.", "HSE06 relaxation in our DFT code, 12 runs (208 to 416 atoms): 14 to 63 s each on one H100.", "HSE06 single point with a search for lower states in our DFT code, 8 runs (208 atoms): 30 to 75 s each on one H100.", "HISS single point with a search for lower states in our DFT code, 4 runs (208 atoms): 53 to 102 s each on one H100.", "HISS single point with a search for lower states in our DFT code (208 atoms): 50 s on one H200.", "TASK single point with a search for lower states in our DFT code, 4 runs (208 atoms): 14 to 21 s each on one H100.", "TASK single point with a search for lower states in our DFT code (208 atoms): 72 s on 16 vCPUs (AMD EPYC)."]}